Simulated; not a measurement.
{"formula": "BaSr2In6O12", "space_group": "P-6", "property": "electric field gradients and quadrupole couplings", "method": {"name": "r²SCAN", "program": "dft", "known_error": "In our tests on 74 crystals, 83 quadrupole couplings of various elements lay typically 10% from the measured ones, and within 25% four times in five, though small ones can be far off."}, "notes": ["The gradients are for atoms at rest. Vzz is the tensor's principal value of largest size. A coupling is the size of eQVzz/h, for the isotope's tabulated quadrupole moment Q (Stone, IAEA, INDC(NDS)-0833, 2021). A site's number counts its element's sites in the structure's order.", "Spin–orbit coupling is left out, which can move the gradients at and beside In. In our tests it moved some heavy elements' by next to nothing, and Bi's in Bi₂Se₃ by over half.", "The remaining notes are on the crystal's structure and ground state.", "The gap in r²SCAN is typically 20 to 30% too narrow, by our tests."], "values": {"sites": {"Ba": {"Vzz_1e21_V_per_m2": 30.1, "asymmetry": 0.0, "isotope": "137Ba", "quadrupole_coupling_size_MHz": 172, "highest_NQR_line_MHz": 85.8}, "Sr1": {"Vzz_1e21_V_per_m2": -6.13, "asymmetry": 0.0, "isotope": "87Sr", "quadrupole_coupling_size_MHz": 45.2, "highest_NQR_line_MHz": 7.53}, "Sr2": {"Vzz_1e21_V_per_m2": -9.06, "asymmetry": 0.0, "isotope": "87Sr", "quadrupole_coupling_size_MHz": 66.8, "highest_NQR_line_MHz": 11.1}, "In1": {"Vzz_1e21_V_per_m2": 5.03, "asymmetry": 0.48, "Vzz_axis": "at right angles to c", "isotope": "115In", "quadrupole_coupling_size_MHz": 93.8, "highest_NQR_line_MHz": 15.3}, "In2": {"Vzz_1e21_V_per_m2": 5.19, "asymmetry": 0.01, "Vzz_axis": "at right angles to c", "isotope": "115In", "quadrupole_coupling_size_MHz": 96.8, "highest_NQR_line_MHz": 16.1}, "O1": {"Vzz_1e21_V_per_m2": -5.29, "asymmetry": 0.19, "isotope": "17O", "quadrupole_coupling_size_MHz": 3.27, "highest_NQR_line_MHz": 0.976}, "O2": {"Vzz_1e21_V_per_m2": -4.21, "asymmetry": 0.64, "isotope": "17O", "quadrupole_coupling_size_MHz": 2.6, "highest_NQR_line_MHz": 0.731}, "O3": {"Vzz_1e21_V_per_m2": -3.4, "asymmetry": 0.45, "isotope": "17O", "quadrupole_coupling_size_MHz": 2.11, "highest_NQR_line_MHz": 0.609}, "O4": {"Vzz_1e21_V_per_m2": -3.45, "asymmetry": 0.15, "isotope": "17O", "quadrupole_coupling_size_MHz": 2.14, "highest_NQR_line_MHz": 0.638}}}, "structure": {"cell": {"a": 9.996, "c": 3.313}, "sites": [["Ba", "1a", 0, 0, 0], ["Sr", "1c", "1/3", "2/3", 0], ["Sr", "1f", "2/3", "1/3", 0.5], ["In", "3j", 0.0016, 0.3506, 0], ["In", "3k", 0.3494, 0.3487, 0.5], ["O", "3j", 0.115, 0.8035, 0], ["O", "3j", 0.5223, 0.3969, 0], ["O", "3k", 0.1215, 0.52, 0.5], ["O", "3k", 0.2873, 0.104, 0.5]], "relaxed_in": "r²SCAN", "starting_structure": "a calculated one from the Alexandria database"}, "ground_state": {"method": "r²SCAN", "program": "dft", "energy_above_hull_meV_per_atom": 18, "magnetic_order": "none"}, "notes_on_the_results": {"notes": ["By Löwdin's projections, In1's p orbital along the axis of Vzz holds 0.39 electrons, and the two across it 0.40 each on average; In2's p orbital along the axis of Vzz holds 0.39 electrons, and the two across it 0.40 each on average. These counts move charge from anions to cations, so they compare only between sites with like neighbours, and to about 0.03 electron. In our tests an imbalance of under 0.2 electron followed the gradient poorly."]}, "run_times": {"this_property": ["r²SCAN single point with electric field gradients (21 atoms, 176 k-points): 29 s on 4 vCPUs (AMD EPYC).", "r²SCAN single point (21 atoms, 176 k-points): 73 s on 4 vCPUs (AMD EPYC).", "Together these used 6.8 vCPU-minutes."]}}